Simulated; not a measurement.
{"material": "amorphous Zr₈₂La₁₈ oxynitride with 42% N", "nominal_atomic_percent": {"La": 6.98, "N": 25.71, "O": 35.51, "Zr": 31.8}, "how_its_cells_were_made": "The learned potential PET-MAD-S 1.6 cooled 6 melts of about 100 atoms (starting temperature 3800 to 4200 K) at 83 to 270 K/ps, with its pressure corrected to DFT's, to 45% of their starting temperature, and then to 300 K in a few ps. VASP, in r²SCAN+rVV10 without spin, then relaxed each glass's atoms and volume at 0 K. Springs kept the hot anions from pairing. So fast a quench leaves more disorder than a real glass has, and the composition may really crystallise or unmix.", "cell": "Number 5 of 6. One cell's values scatter about the glass's.", "atoms_in_the_cell": {"La": 7, "N": 25, "O": 35, "Zr": 31}, "structure": {"method": "A learned potential's quench, last relaxed in r²SCAN+rVV10 by our DFT code.", "cubic_cell_side_angstrom": 11.13, "positions_angstrom": {"La": [[6.65, 0.85, 10.51], [10.57, 2.87, 5.88], [9.56, 1.78, 1.85], [3.56, 6.04, 0.23], [7.94, 9.63, 1.97], [4.44, 10.55, 2.78], [5.71, 3.54, 1.67]], "N": [[3.59, 1.17, 7.47], [8.17, 7.25, 1.58], [5.98, 3.55, 4.36], [2.33, 4.11, 0.88], [3.65, 9.46, 7.04], [0.29, 11.0, 9.34], [0.07, 5.04, 6.78], [3.52, 2.49, 3.1], [8.05, 2.77, 9.68], [6.6, 8.9, 3.7], [3.56, 8.32, 3.61], [7.09, 6.9, 7.14], [7.95, 5.96, 9.59], [1.75, 7.42, 6.58], [9.78, 7.32, 6.17], [6.81, 9.7, 6.51], [1.41, 1.18, 0.92], [11.08, 8.93, 0.35], [7.66, 8.99, 10.46], [7.45, 6.3, 4.21], [5.85, 4.02, 7.52], [0.96, 10.2, 6.37], [5.11, 7.79, 9.37], [8.96, 9.89, 8.09], [1.87, 10.54, 3.23]], "O": [[2.91, 3.78, 6.01], [5.15, 0.35, 4.79], [8.52, 4.35, 6.66], [3.81, 5.61, 8.24], [6.95, 1.35, 2.37], [5.66, 10.51, 8.95], [0.62, 8.32, 4.12], [8.6, 1.53, 4.88], [3.12, 0.19, 10.1], [5.7, 5.26, 10.77], [5.56, 10.47, 0.72], [0.46, 1.27, 4.62], [1.73, 6.43, 9.62], [0.13, 3.06, 2.81], [9.28, 1.56, 7.51], [1.51, 6.78, 1.31], [10.35, 5.54, 0.92], [8.15, 4.06, 1.51], [2.98, 9.32, 0.88], [4.56, 5.37, 2.47], [10.41, 7.82, 8.98], [1.89, 5.35, 3.87], [9.85, 10.8, 2.74], [6.68, 1.31, 6.8], [2.67, 3.4, 9.2], [2.45, 9.06, 9.4], [5.25, 7.69, 1.18], [10.39, 2.89, 10.97], [4.78, 6.01, 5.03], [9.06, 0.37, 10.95], [10.44, 5.6, 3.68], [10.47, 5.2, 9.42], [0.32, 2.74, 8.22], [4.82, 2.24, 0.01], [9.4, 9.75, 5.35]], "Zr": [[6.93, 7.16, 0.03], [6.64, 1.68, 4.37], [0.02, 10.47, 4.28], [1.4, 10.51, 11.1], [3.67, 4.31, 4.16], [8.72, 5.71, 2.68], [1.88, 8.47, 2.48], [6.91, 8.82, 8.4], [0.12, 6.99, 10.79], [1.73, 1.6, 2.94], [3.08, 7.52, 8.19], [0.42, 6.37, 5.27], [0.87, 4.83, 2.12], [1.05, 4.63, 8.49], [5.37, 7.25, 3.28], [5.06, 10.99, 6.78], [5.88, 5.77, 8.71], [8.36, 11.09, 6.49], [10.22, 1.62, 9.41], [6.49, 5.14, 5.59], [3.89, 3.21, 7.57], [9.62, 9.64, 10.08], [2.8, 2.38, 11.0], [2.21, 10.86, 8.08], [8.93, 4.4, 10.69], [2.48, 8.95, 5.47], [4.39, 9.52, 10.45], [9.26, 6.03, 7.75], [10.64, 8.92, 7.18], [7.58, 2.91, 7.73], [7.8, 8.1, 5.38]]}}, "density": {"method": "The volume that VASP's r²SCAN+rVV10 gave after the learned potential's quench.", "known_error": "It was 4% from the measured density (root mean square) in 45 oxide glasses and dense films.", "g_per_cm3": 5.67}, "thermal_conductivity": {"method": "Calculated by the harmonic theory of Allen and Feldman, in r²SCAN+rVV10 without spin, by our plane-wave PAW DFT code. That relaxed the cell's atoms again at its volume, to 0.003 eV/Å, and found its force constants by perturbation theory, at 500 eV and Γ. They were interpolated to 4×4×4 wavevectors, with the long-ranged forces of the Born charges. A mode's diffusivity sums its couplings to the others by the heat flux, and we gave that sum's delta function a Gaussian's standard deviation of 1.1 meV, which is four spacings of the lower half of the modes. The modes have Bose–Einstein statistics, and the structure is frozen at every temperature. Anharmonicity, the long free paths of sound waves, any electrons' heat and a film's interfaces are left out.", "known_error": "It usually reads low, and it failed its check on films. For about 55 bulk oxide glasses at room temperature, it gave a median 0.8 of the measured value, and 0.65 to 1.1 for eight in ten. About a quarter of those were measured as diffusivities, which we multiplied by our own heat capacities. For 19 oxide and nitride films the median was 0.8 too, but that range was 0.5 to 1.6, and it predicted the changes between one laboratory's films no better than assuming none. In–Zn and In–Ga–Zn oxides read 0.45 to 0.75, and no oxide of Hf or Zr could be checked. Other temperatures are nearly unchecked, and the cold values can be much lower still, as Si₃N₄'s was at 100 K.", "at_300_k_w_per_m_k": 0.909, "along_x_y_and_z_at_300_k_w_per_m_k": [0.848, 0.968, 0.911], "by_temperature_w_per_m_k": {"100 K": 0.461, "150 K": 0.639, "200 K": 0.764, "250 K": 0.849, "300 K": 0.909, "400 K": 0.981, "500 K": 1.02, "600 K": 1.04}}, "dielectric_response": {"method": "Perturbation theory in r²SCAN+rVV10 by our DFT code, on a shifted 2×2×2 mesh, with the ions' part from the harmonic modes at Γ. One soft mode can dominate that part in a cell.", "known_error": "These weren't themselves checked against measurements. In 356 oxide cells both constants were a median 2% above those of a method in VASP, whose static constant erred by about 25% against measured oxides. That one was 1.6 to 1.8 times too high for five of nine films with much La or Zr, and only 0.4 to 0.6 of the four highest measured constants, those of Nb₂O₅, SrTa₂O₆, LaLuO₃ and a bismuth borate.", "electronic_dielectric_constant": 6.01, "static_dielectric_constant": 28.2, "mean_born_charges_e": {"La": 4.4, "N": -3.42, "O": -2.79, "Zr": 4.91}}, "notes_on_the_results": {"remarks": ["1 of the 6 melts showed Bragg peaks at first, and ended amorphous only when cooled again, faster."]}, "run_times": ["r²SCAN+rVV10 relaxation, perturbation theory with a field and Allen–Feldman sums in our DFT code (98 atoms): 674 s on 16 vCPUs (AMD EPYC)."]}